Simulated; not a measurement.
{"material": "amorphous SiO₂/largely crystalline HfO₂ with an oxide layer of 75% Ba and 25% Yb", "family": "dipole layers between amorphous silica and largely crystalline hafnia", "design": {"dopant": "Yb", "codopant": "Ba", "share": 75}, "added_cations_1e14_per_cm2": {"Ba": 5.44, "Yb": 1.81}, "method": "Learned potentials made this structure. NEP89 quenched the two films, and PET-MAD relaxed them, and then, with every mass set to 25 u, melted the middle of the stack at 5000 K, held it at 3200 K for 4.5 ps, cooled it to 1400 K in 9 ps and then to 100 K, and relaxed it. r²SCAN in VASP at 420 eV (PAW, Γ point, dipole correction) then relaxed it for up to 12 steps, towards 0.12 eV/Å. Atoms tagged 0 stayed where the potentials put them, and those tagged 2 moved as one body. A threshold shift is the vacuum step of a blank, which is the same stack with a layer of HfO₂, less this stack's. The learned potential is poor for open 4f shells, so it melted Lu in place of Yb, and only the DFT relaxation tells the two apart. There Yb is trivalent, with its 4f electrons held in the core, so their levels are left out of the gap. Our DFT code has no PAW file of Eu, Gd or Yb with 4f in the core, so VASP calculated these cells. The undoped ones are our DFT code's.", "check_against_measurements": "This method missed its check: for six elements, differences between mean shifts were 0.32 V off, where 0.25 was allowed and predicting no change gives 0.44. That supports a large change's direction, and not its size. The other quantities are unchecked. No measured shift was compared for Ba. No measured shift was compared for Yb.", "limits": "There is no silicon channel, gate metal or fixed charge, and the layer was put at the interface by hand. The potentials have no explicit long-range electrostatics. PET-MAD's energies favour large dipoles more than r²SCAN's do, so it probably exaggerates differences between layers. The slab's free faces can set its gap. The melt's height is fixed by an assumed volume for each oxide, which the added thickness mostly repeats.", "note": "This is one small glass. Its step scatters from glass to glass by 0.6 to 1.2 V, depending on the layer, so only the mean of many is a prediction. A state's shares are of its weight inside VASP's PAW spheres, and another division would give other shares.", "zero_of_the_shifts": "The blank only adds HfO₂ to HfO₂, which should shift nothing, yet its vacuum step lies 0.26 ± 0.05 V from that of the stack with no layer, for an unknown cause. So the zero of these shifts is unsure by about that much, and those from the blank were mostly more negative than the measured ones.", "threshold_shift_of_all_cells_V": {"mean": -1.179, "standard_error": 0.086, "cells": 127, "mean_from_the_stack_with_no_layer": -0.911}, "r2SCAN": {"vacuum_step_hafnia_less_silica_eV": -2.34, "slab_gap_eV": 2.943, "highest_filled_state_shares": {"O": 0.96, "Si": 0.01, "Hf": 0.0, "Yb": 0.01, "Ba": 0.03}, "lowest_empty_state_shares": {"O": 0.13, "Si": 0.0, "Hf": 0.87, "Yb": 0.0, "Ba": 0.0}, "threshold_shift_V": 0.717, "largest_force_left_eV_per_angstrom": 0.52, "dopants": {"Ba": {"effective_coordination_number": 5.32, "oxygen_bond_angstrom": 2.676, "share_of_its_oxygens_on_Si": 0.48, "share_of_its_oxygens_on_Hf": 0.56}, "Yb": {"effective_coordination_number": 4.85, "oxygen_bond_angstrom": 2.134, "share_of_its_oxygens_on_Si": 0.0, "share_of_its_oxygens_on_Hf": 0.9}}, "Si_O_Si_bridges": 44, "oxygens_on_one_Si": 8, "O_O_bonds": 0}, "structure_from_the_learned_potentials": {"cell_angstrom": [10.5, 10.5, 29.0], "elements": "O Si O Si O O O Si Si Si Si O O O O O O O Si O O O O O O O O Si Si O O O Si Si Si Si O O O O O Si O Si Si O O Si O O O Si Si Si O O Si O O O O O O O O O O Si Si O O Si O O O O Hf O Hf O Hf O O O O O O O Hf O O O O Hf O Hf Hf Hf Hf Hf O O O O O O O O Hf Hf O O O O O O O O Hf Hf O O Hf O Hf O O Hf O Hf O Hf O O Hf O Hf O Hf Hf O Hf O O O Yb O Yb O O O O Ba Ba Ba Ba O Ba Ba O O", "tags": "11100011011101111000110011011101001011001111000111100000000100000100000112211211111112122112122122112222121111211122211212222222211211212212112211111111111111111", "positions_angstrom": [[8.517, 4.527, 11.647], [2.538, 2.29, 13.753], [6.57, 2.509, 9.647], [8.991, 2.382, 6.139], [5.299, 9.043, 7.038], [9.316, 6.219, 5.053], [1.444, 1.099, 13.478], [8.504, 0.634, 11.267], [4.609, 7.704, 7.621], [1.801, 2.948, 10.879], [6.211, 2.333, 11.248], [1.718, 9.769, 9.235], [9.418, 9.768, 7.4], [9.987, 0.62, 11.914], [7.092, 5.533, 9.67], [2.522, 3.219, 12.36], [3.99, 5.516, 9.374], [3.86, 3.095, 7.926], [1.38, 1.75, 6.498], [6.755, 5.609, 5.045], [2.234, 3.388, 14.953], [4.577, 7.916, 9.226], [10.026, 8.776, 5.052], [5.055, 3.831, 5.786], [6.009, 3.919, 11.695], [8.719, 1.015, 9.689], [8.08, 2.36, 7.492], [3.694, 6.915, 10.183], [9.998, 4.788, 11.008], [2.093, 7.321, 10.048], [10.437, 7.407, 7.25], [7.636, 1.842, 11.989], [5.292, 5.45, 5.719], [2.692, 6.386, 6.07], [2.496, 0.649, 9.104], [8.342, 5.941, 8.678], [6.804, 6.317, 12.316], [9.672, 5.424, 9.502], [0.071, 2.704, 6.411], [8.96, 0.892, 5.434], [2.168, 3.935, 9.656], [0.58, 10.362, 12.838], [0.223, 3.305, 11.018], [1.244, 8.67, 10.277], [9.948, 10.167, 5.902], [8.339, 5.241, 7.238], [8.464, 3.611, 5.22], [7.514, 1.55, 8.76], [7.732, 9.763, 11.468], [1.325, 9.236, 11.82], [5.077, 1.319, 11.598], [4.161, 2.634, 6.404], [5.199, 0.071, 7.553], [8.218, 5.172, 5.619], [0.951, 0.298, 5.899], [2.693, 2.35, 5.732], [10.4, 7.28, 5.62], [2.547, 5.174, 7.163], [3.906, 0.121, 8.531], [10.204, 8.453, 9.77], [8.208, 7.57, 8.519], [5.4, 6.366, 7.086], [3.919, 6.022, 5.035], [6.625, 0.3, 8.26], [1.715, 1.569, 8.061], [2.303, 1.446, 10.506], [4.995, 1.237, 6.427], [9.597, 8.398, 8.25], [3.162, 4.442, 8.49], [3.12, 7.67, 6.964], [1.366, 6.71, 5.218], [7.036, 5.15, 11.264], [8.001, 6.319, 19.761], [1.747, 9.686, 23.96], [1.748, 6.188, 23.965], [8.089, 9.612, 19.995], [3.921, 4.21, 19.834], [1.745, 2.685, 23.961], [6.668, 9.9, 18.661], [2.579, 4.827, 18.485], [3.98, 0.996, 19.894], [10.391, 9.524, 13.993], [2.852, 9.854, 19.809], [5.114, 0.733, 18.144], [4.934, 6.136, 20.213], [4.152, 4.438, 21.951], [6.869, 2.446, 16.115], [9.402, 4.444, 21.95], [2.898, 7.937, 23.536], [5.077, 4.515, 18.106], [7.601, 1.296, 18.751], [9.405, 7.936, 21.951], [4.52, 5.43, 15.158], [2.894, 0.936, 23.533], [6.673, 0.939, 22.148], [1.144, 6.232, 18.019], [0.312, 9.686, 22.431], [5.563, 6.188, 22.435], [3.406, 4.514, 16.37], [4.133, 8.059, 19.799], [9.399, 0.942, 21.948], [1.427, 4.438, 22.146], [9.438, 9.69, 23.899], [9.436, 2.69, 23.901], [1.829, 5.84, 16.224], [9.44, 6.188, 23.907], [5.325, 9.73, 20.34], [0.168, 6.136, 20.258], [6.516, 5.933, 18.477], [9.243, 4.584, 19.749], [6.677, 4.439, 22.145], [4.828, 9.546, 15.676], [0.198, 9.705, 20.299], [2.574, 7.663, 18.64], [4.148, 0.937, 21.951], [6.999, 6.187, 23.964], [4.189, 9.689, 23.909], [5.63, 7.96, 18.417], [6.229, 2.653, 17.878], [8.144, 0.938, 23.533], [0.086, 8.004, 18.019], [4.189, 6.185, 23.904], [8.148, 7.937, 23.535], [1.432, 7.937, 22.145], [2.895, 4.435, 23.535], [6.996, 2.69, 23.962], [6.679, 7.936, 22.147], [5.559, 2.689, 22.435], [6.998, 9.686, 23.961], [9.296, 0.808, 19.792], [10.23, 4.78, 18.056], [5.56, 9.687, 22.436], [5.3, 2.687, 20.22], [10.367, 0.494, 18.148], [0.309, 2.688, 22.432], [4.076, 2.636, 16.908], [8.146, 4.438, 23.534], [1.423, 0.937, 22.144], [1.327, 9.546, 18.475], [0.311, 6.189, 22.435], [2.736, 2.507, 19.777], [3.98, 0.697, 16.153], [4.154, 7.943, 21.954], [4.186, 2.687, 23.903], [7.265, 8.723, 14.251], [9.363, 7.918, 19.821], [3.817, 1.454, 14.294], [6.304, 8.072, 15.893], [7.002, 6.172, 16.639], [10.084, 2.702, 20.137], [4.029, 7.054, 11.718], [7.526, 4.049, 18.748], [6.72, 4.478, 14.414], [8.913, 7.78, 12.477], [8.471, 0.236, 15.169], [2.365, 5.974, 13.332], [7.561, 9.304, 17.062], [1.09, 2.611, 17.613], [5.356, 9.443, 12.398], [2.331, 0.146, 17.091], [0.288, 5.816, 11.941]]}, "structure_after_r2SCAN": {"cell_angstrom": [10.5, 10.5, 29.0], "elements": "O Si O Si O O O Si Si Si Si O O O O O O O Si O O O O O O O O Si Si O O O Si Si Si Si O O O O O Si O Si Si O O Si O O O Si Si Si O O Si O O O O O O O O O O Si Si O O Si O O O O Hf O Hf O Hf O O O O O O O Hf O O O O Hf O Hf Hf Hf Hf Hf O O O O O O O O Hf Hf O O O O O O O O Hf Hf O O Hf O Hf O O Hf O Hf O Hf O O Hf O Hf O Hf Hf O Hf O O O Yb O Yb O O O O Ba Ba Ba Ba O Ba Ba O O", "tags": "11100011011101111000110011011101001011001111000111100000000100000100000112211211111112122112122122112222121111211122211212222222211211212212112211111111111111111", "positions_angstrom": [[8.4, 4.268, 11.502], [2.393, 2.1, 13.556], [6.552, 2.534, 9.569], [8.991, 2.382, 6.139], [5.299, 9.043, 7.038], [9.316, 6.219, 5.053], [1.196, 1.028, 13.304], [8.25, 0.474, 11.214], [4.609, 7.704, 7.621], [1.732, 2.884, 10.792], [6.024, 2.293, 11.098], [1.751, 9.671, 9.162], [9.418, 9.768, 7.4], [9.604, 0.267, 12.086], [7.065, 5.57, 9.669], [2.448, 3.137, 12.27], [4.001, 5.483, 9.396], [3.86, 3.095, 7.926], [1.38, 1.75, 6.498], [6.755, 5.609, 5.045], [2.046, 3.078, 14.818], [4.552, 7.906, 9.228], [10.026, 8.776, 5.052], [5.055, 3.831, 5.786], [5.863, 3.864, 11.585], [8.686, 1.031, 9.737], [8.08, 2.36, 7.492], [3.717, 6.883, 10.194], [9.896, 4.659, 10.98], [2.094, 7.251, 10.106], [10.437, 7.407, 7.25], [7.331, 1.643, 11.96], [5.292, 5.45, 5.719], [2.692, 6.386, 6.07], [2.472, 0.595, 9.074], [8.342, 5.941, 8.678], [6.831, 6.104, 12.396], [9.645, 5.391, 9.506], [0.071, 2.704, 6.411], [8.96, 0.892, 5.434], [2.136, 3.912, 9.623], [0.428, 10.178, 12.83], [0.154, 3.203, 10.936], [1.248, 8.615, 10.235], [9.948, 10.167, 5.902], [8.339, 5.241, 7.238], [8.464, 3.611, 5.22], [7.518, 1.546, 8.744], [7.432, 9.618, 11.125], [1.265, 9.209, 11.759], [4.791, 1.364, 11.295], [4.161, 2.634, 6.404], [5.199, 0.071, 7.553], [8.218, 5.172, 5.619], [0.951, 0.298, 5.899], [2.693, 2.35, 5.732], [10.4, 7.28, 5.62], [2.547, 5.174, 7.163], [3.906, 0.121, 8.531], [10.202, 8.426, 9.763], [8.208, 7.57, 8.519], [5.4, 6.366, 7.086], [3.919, 6.022, 5.035], [6.625, 0.3, 8.26], [1.715, 1.569, 8.061], [2.165, 1.356, 10.47], [4.995, 1.237, 6.427], [9.597, 8.398, 8.25], [3.162, 4.442, 8.49], [3.12, 7.67, 6.964], [1.366, 6.71, 5.218], [6.972, 5.042, 11.216], [7.708, 5.884, 19.35], [1.4, 9.243, 23.495], [1.401, 5.745, 23.499], [7.784, 9.186, 19.599], [3.627, 3.777, 19.403], [1.398, 2.243, 23.495], [6.365, 9.436, 18.27], [2.27, 4.431, 18.121], [3.642, 0.555, 19.428], [10.457, 9.26, 14.039], [2.532, 9.418, 19.407], [4.842, 0.262, 17.726], [4.624, 5.709, 19.811], [3.805, 3.995, 21.486], [6.62, 1.993, 15.788], [9.054, 4.001, 21.484], [2.55, 7.494, 23.071], [4.812, 4.154, 17.722], [7.298, 0.838, 18.338], [9.058, 7.493, 21.486], [4.369, 5.126, 14.896], [2.547, 0.494, 23.068], [6.326, 0.496, 21.682], [0.844, 5.83, 17.608], [-0.036, 9.243, 21.966], [5.215, 5.745, 21.97], [3.23, 4.206, 16.08], [3.815, 7.621, 19.371], [9.051, 0.5, 21.483], [1.08, 3.995, 21.681], [9.091, 9.247, 23.434], [9.089, 2.248, 23.435], [1.673, 5.565, 15.879], [9.093, 5.745, 23.441], [4.993, 9.291, 19.9], [-0.155, 5.711, 19.81], [6.24, 5.558, 18.055], [8.946, 4.156, 19.289], [6.33, 3.996, 21.68], [4.575, 9.154, 15.25], [-0.114, 9.274, 19.84], [2.233, 7.25, 18.27], [3.801, 0.495, 21.485], [6.652, 5.745, 23.498], [3.842, 9.246, 23.443], [5.302, 7.514, 17.999], [5.936, 2.229, 17.524], [7.796, 0.496, 23.067], [-0.212, 7.587, 17.574], [3.842, 5.742, 23.439], [7.801, 7.494, 23.07], [1.085, 7.494, 21.679], [2.547, 3.993, 23.069], [6.648, 2.247, 23.496], [6.332, 7.494, 21.681], [5.211, 2.246, 21.969], [6.651, 9.244, 23.496], [8.988, 0.376, 19.343], [9.937, 4.362, 17.597], [5.213, 9.244, 21.97], [4.985, 2.231, 19.766], [10.059, 0.062, 17.694], [-0.038, 2.245, 21.966], [3.858, 2.241, 16.646], [7.799, 3.996, 23.069], [1.076, 0.494, 21.679], [1.027, 9.119, 18.057], [-0.036, 5.746, 21.97], [2.432, 2.083, 19.366], [3.76, 0.291, 15.83], [3.807, 7.5, 21.488], [3.838, 2.244, 23.438], [7.081, 8.711, 13.948], [9.045, 7.497, 19.349], [3.639, 1.16, 14.014], [6.121, 7.671, 15.364], [6.855, 5.824, 16.273], [9.773, 2.265, 19.689], [4.078, 7.042, 11.721], [7.228, 3.634, 18.337], [6.667, 4.079, 14.208], [8.756, 7.746, 12.26], [8.362, -0.05, 15.11], [2.248, 6.014, 13.218], [7.297, 8.789, 16.738], [0.837, 2.201, 17.193], [5.123, 9.539, 12.218], [2.115, -0.227, 16.781], [0.099, 5.681, 11.984]]}, "run_times": ["melt and quench of 2 cells with the learned potential PET-MAD, 64 runs (161 atoms): 2,278 to 5,481 s each on 4 vCPUs (AMD EPYC, Intel Xeon).", "r²SCAN relaxation in VASP, 127 runs (161 atoms): 1,347 to 9,140 s each on 16 vCPUs (AMD EPYC, Intel Xeon).", "HSE06 single point in VASP, 4 runs (161 atoms): 1,898 to 2,344 s each on 16 vCPUs (AMD EPYC)."]}